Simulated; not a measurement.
{"formula": "Ba5Sb4", "space_group": "Cmce", "property": "electronic permittivity and Born charges", "method": {"name": "HSE06 perturbation theory, with the ions held, on the structure from r²SCAN+rVV10", "program": "dft", "known_error": "In our tests of HSE06 on 19 crystals without moments, the electronic permittivity was typically 2% from the measured one, and at worst 35% too low."}, "notes": ["Those differ slightly, which adds to the error of any difference between the runs, and can by itself fail a check.", "The indices and the reflectance, at normal incidence, hold well below the gap and above the vibrations, and the polarisability is by Clausius and Mossotti's relation. A single permittivity is a mean over directions, and the single index and the reflectance follow from the mean electronic permittivity. The principal indices are listed lowest first, and the birefringence is their spread.", "Tensors have x along a and y in the plane of a and b, and a Born tensor is that of the atom at its site's listed position, with a row for each direction of the field. An element's sites are numbered in the structure's order.", "The structure's stability wasn't tested in HSE06.", "The values leave out spin–orbit coupling."], "caution": "Some of these results are doubtful; see the notes after them.", "structure": {"cell": {"a": 17.788, "b": 9.055, "c": 9.102}, "sites": [["Ba", "4a", 0, 0, 0], ["Ba", "16g", 0.1462, 0.1697, 0.3342], ["Sb", "8d", 0.1987, 0, 0], ["Sb", "8f", 0, 0.1129, 0.6127]], "relaxed_in": "r²SCAN+rVV10", "starting_structure": "a measured one from the Crystallography Open Database"}, "values": {"electronic_permittivity": 9.09, "refractive_index": 3.02, "principal_refractive_indices": [3.011, 3.012, 3.023], "birefringence": 0.012, "reflectance_below_the_gap": 0.252, "electronic_polarisability_Å3_per_formula_unit": 63.8, "electronic_permittivity_tensor": [[9.07, 0, 0], [0, 9.07, 0], [0, 0, 9.14]], "born_charges_e": [{"site": "Ba1", "mean": 2.77, "tensor": [[3.14, 0, 0], [0, 2.62, 0.45], [0, -0.44, 2.54]]}, {"site": "Ba2", "mean": 2.3, "tensor": [[2.23, -0.13, 0.1], [-0.29, 2.3, -0.03], [0.26, -0.05, 2.38]]}, {"site": "Sb1", "mean": -3.52, "tensor": [[-3.74, 0, 0], [0, -3.39, -0.47], [0, 0.03, -3.45]]}, {"site": "Sb2", "mean": -2.46, "tensor": [[-2.29, 0, 0], [0, -2.52, 0.09], [0, 0.1, -2.57]]}]}, "ground_state": {"method": "r²SCAN+rVV10", "program": "dft", "energy_above_hull_meV_per_atom": 0, "magnetic_order": "none"}, "notes_on_the_results": {"notes": ["The field's k-mesh was a little too coarse. So HSE06's response is corrected by two thirds of the change that r²SCAN shows from that mesh to a converged one, since HSE06's electronic permittivity changed by about that share in our tests. Uncorrected, the mean electronic permittivity is 8.91.", "Where the gap without exact exchange is narrow or closed, as it is here, HSE06's electronic permittivity can be far off.", "The remaining notes are on the crystal's structure and ground state.", "In r²SCAN+rVV10, a gap as narrow as this crystal's is often half the real one, or less."]}, "run_times": {"this_property": ["HSE06 single point (18 atoms, 3×3×3 k-mesh): 87 s on 16 vCPUs (AMD EPYC).", "HSE06 DFPT permittivity and Born charges with their ground state (18 atoms, 3×3×3 k-mesh): 3.3 h on 32 vCPUs (AMD EPYC).", "r²SCAN DFPT permittivity and Born charges with their ground state (18 atoms, 3×3×3 k-mesh): 7.7 min on 16 vCPUs (AMD EPYC).", "r²SCAN DFPT permittivity and Born charges with their ground state (18 atoms, 36 k-points, further k-points of its own for the field's response): 14 min on 4 vCPUs (Intel Xeon).", "Together these used 110 vCPU-hours."]}}